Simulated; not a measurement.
{"formula": "Fe2Pd5Pt", "space_group": "Pbam", "property": "Bader charges", "method": {"name": "r²SCAN, with Bader's analysis of the density", "program": "our DFT code", "known_error": "In our tests on over 100 crystals, our DFT code's and VASP's mean charges of an element differed by 0.01 e in the median, and by about 0.3 e at most, in perchlorates, where our DFT code's match a calculation with all the electrons."}, "notes": ["A Bader charge is not an oxidation state: in a salt it's usually smaller, and in an alloy it also counts how the atoms share the space.", "Our own script averages the atoms' charges, and gives any maximum of the density on a bond between two like atoms of a non-metal or metalloid to those atoms.", "Electrons between the atoms, as in an electride, count as an atom's unless the density has a maximum there.", "The values leave out spin–orbit coupling.", "The remaining notes are on the crystal's structure and ground state.", "r²SCAN puts the magnetic metals Cr, Fe and Co too low in energy beside many of their compounds, so one that has been made can seem unstable, most of all where that element is among its competing phases.", "r²SCAN can give a metal moments that are too large, or that the real one lacks, and can choose the wrong order."], "structure": {"cell": {"a": 5.471, "b": 10.946, "c": 3.857}, "sites": [["Fe", "4g", 0.2453, 0.3761, 0], ["Pd", "2b", 0, 0, 0.5], ["Pd", "4g", 0.2473, 0.1258, 0], ["Pd", "4h", 0.004, 0.7502, 0.5], ["Pt", "2d", 0, 0.5, 0.5]], "relaxed_in": "r²SCAN", "starting_structure": "a calculated one from the Alexandria database"}, "values": {"mean_charges_e": {"Fe": 0.88, "Pd": -0.24, "Pt": -0.57}, "mean_basin_volumes_Å3": {"Fe": 10.6, "Pd": 15.3, "Pt": 17.7}}, "ground_state": {"method": "r²SCAN", "program": "our DFT code", "energy_above_hull_meV_per_atom": 6, "magnetic_order": "ferromagnetic"}, "run_times": {"this_property": ["Our DFT code, r²SCAN single point with Bader charges (16 atoms, 420 k-points, spin-polarised): 74 s on 16 vCPUs (AMD EPYC)."]}}